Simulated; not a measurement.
{"formula": "Al2AsP", "space_group": "P-4m2", "property": "Pockels effect", "method": {"name": "r²SCAN perturbation theory for χ⁽²⁾, the Raman tensors, the Born charges and the vibrations at Γ, in a clamped cell at 0 K and at low optical frequency", "program": "The DFT code for χ⁽²⁾, the Raman tensors and the refractive indices for the vibrations, the Born charges and the clamped permittivity for the crystal's structure, with our own scripts for combining those by Veithen, Gonze and Ghosez's formula", "known_error": "In our tests on ten bulk crystals with gaps over 1.5 eV in r²SCAN, a main entry was typically 16% from the measured one and 0.6 to 1.3 times it, but three or four times off against films of AlN and GaN, and other entries were rougher."}, "notes": ["r is in Voigt's notation, with x, y and z along a, b and c. Symmetry gives the entries that aren't listed, and all change sign in the inverted crystal.", "Each largest value is over all polarisations of the light and directions of the field. The field's sense, which isn't given, is the one that makes r positive, and its parts' signs follow that.", "A field E changes the refractive index n by −n³rE/2.", "The remaining notes are on the crystal's structure and ground state.", "The gap in r²SCAN is typically 20 to 30% too narrow, by our tests."], "values": {"largest_r_pm_per_V": 1.06, "largest_n3r_pm_per_V": 23.1, "largest_n3r_over_the_permittivity_along_the_field_pm_per_V": 2.34, "of_the_largest_r": {"light_polarised": "at θ = 55° from z and φ = 0° from x", "field": "at θ = 55° from z and φ = 0° from x", "electrons_part_pm_per_V": 1.65, "ions_part_pm_per_V": -0.59, "clamped_permittivity_along_the_field": 9.85, "vibrations_that_give_most": [{"frequency_cm-1": 417, "part_pm_per_V": -0.27, "kinetic_energy": "52% on Al and 47% on P"}, {"frequency_cm-1": 410, "part_pm_per_V": -0.17, "kinetic_energy": "52% on Al and 44% on P"}, {"frequency_cm-1": 349, "part_pm_per_V": -0.12, "kinetic_energy": "72% on Al and 25% on As"}]}, "r_pm_per_V": {"r13": -0.92, "r51": -0.92}, "electrons_parts_pm_per_V": {"r13": -1.43, "r51": -1.43}, "ions_parts_pm_per_V": {"r13": 0.51, "r51": 0.51}, "refractive_indices_for_light_polarised": {"across c": 2.791, "along c": 2.794}}, "structure": {"cell": {"a": 3.943, "c": 5.578}, "sites": [["Al", "2g", 0, 0.5, 0.2581], ["As", "1a", 0, 0, 0], ["P", "1c", 0.5, 0.5, 0.5]], "relaxed_in": "r²SCAN", "starting_structure": "a calculated one, made by putting other elements into a structure from the Materials Project or the Crystallography Open Database and relaxing it with the learned potential PET-OMat"}, "ground_state": {"method": "r²SCAN", "program": "dft", "energy_above_hull_meV_per_atom": 7, "magnetic_order": "none"}, "notes_on_the_results": {"notes": ["The electrons' response keeps r²SCAN's own gap, which is about 1.6 eV on its k-mesh, though a mesh can miss the band edges. The cell is clamped, as above its acoustic resonances, so the part that a piezoelectric strain adds is left out.", "The product n³r is largest for about the same light and field as r.", "The ratio of n³r to the clamped permittivity along the field is largest for about the same light and field as r.", "The structure was relaxed with older ones. The vibrations and the Born charges have the older ones too."]}, "run_times": {"this_property": ["r²SCAN DFPT Γ-point phonons, permittivity and Born charges with their ground state (4 atoms, 245 k-points, 700-point k-mesh for the density and further k-points of its own for the field's response): 57 s on 4 vCPUs (AMD EPYC).", "r²SCAN DFPT Raman tensors and χ⁽²⁾ with their ground state (4 atoms, 144 k-points, further k-points of its own for the field's response): 73 s on 16 vCPUs (Intel Xeon).", "Together these used 23 vCPU-minutes."]}}